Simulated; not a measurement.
{"molecule": "PtCl2(PMe3)", "what": "The cross section and rate for the ionisation of dichloro(trimethylphosphine)platinum by electrons, with its polarisability, in the gas", "formula": "C3H9Cl2PPt", "ligands": {"PMe3": "trimethylphosphine"}, "about": "Each species is calculated as one molecule in vacuum, in its lowest form found. Molecules are chosen to fill series, and some have never been made.", "series": ["The ions of MCl2(PMe3), in the gas", "The ions of PtCl2L (L neutral), in the gas"], "method": {"structure": "The lowest form found of the neutral, a singlet, from starts that the learned potential OrbMol-v2 proposed. It was relaxed in ωB97X-D3(BJ), in PySCF.", "cross_section": "The binary-encounter-Bethe (BEB) model of Kim and Rudd (Phys. Rev. A 50, 3954), a formula with no fitted constant, on the binding and kinetic energies of Hartree–Fock orbitals from PySCF 2.15.1. Those are in def2-TZVP. The level with the largest share (92%) of the orbital that ωB97X-D3(BJ)'s ion lacks is moved to ωB97M-V's vertical ionisation energy, as is any that lies above that, and the others keep Hartree–Fock's energies, which are often too deep. The rates depend strongly on those levels, so they're rougher than the peak. It's the total over all the ions that a collision gives, but leaves out excitation followed by autoionisation. Orbitals of like energies are listed together. Atoms beyond Ne have that basis uncontracted, and SBKJC core potentials, after Huo and Kim (Chem. Phys. Lett. 319, 576). Ionisation from those cores is left out.", "on_G₀W₀'s_levels": "The same sum, on ωB97X-D3(BJ)'s orbitals in that basis, with their binding energies from PySCF's G₀W₀ (density-fitted, by analytic continuation), and with no level moved. Each estimates a band of the photoelectron spectrum, without spin–orbit coupling, though beyond about 20 eV a real band often breaks up into satellites. Levels that DFT puts deeper than 40 eV only keep DFT's energies, and are marked so. A level's make-up is Löwdin's, in the free atoms' orbitals.", "dipole_and_polarisability": "ωB97M-V without its VV10 term, in PySCF, with all electrons in x2c-TZVPPall and diffuse functions. The polarisability is the electronic part alone, from the dipole in small static fields."}, "checks_against_measurements": ["On 1 measured peak cross section of a transition metal's compound, BEB on Hartree–Fock's levels is off by 0.30 Å² (2.0%), but that is too few to judge. BEB on G₀W₀'s levels is off by 9.7%.", "The rates, and the cross sections away from the peak, aren't checked.", "On 23 measured first photoelectron bands of transition metals' compounds (mostly closed shells), G₀W₀ is off by a mean of 0.25 eV (2.6%) and at most 0.7 eV, which passes the limit of 5% that was set beforehand. Their deeper levels aren't checked.", "On 16 measured polarisabilities (of hydrides, halides, three metallocenes and OsO4), ωB97M-V is off by a mean of 0.31 Å³ (3.6%), which passes the limit of 6% that was set beforehand, as do its trends. It had no case like this one, so this counts as unchecked."], "vertical_ionisation_energy_eV": {"ωB97M-V": 8.38, "PBE0-D3(BJ)": 8.15, "r²SCAN-D4": 7.95, "B2GP-PLYP-D3(BJ)": 8.34}, "Hartree–Fock_orbitals_[binding_eV,kinetic_eV,electrons]": [[9.8, 43.1, 2, "moved to the ionisation energy"], [10.2, 38.2, 2], [10.7, 47.7, 2], [11.7, 24.2, 6], [12.3, 57.1, 2], [13.7, 35.6, 2], [13.8, 44.5, 2], [13.9, 39.3, 2], [14.5, 32.3, 4], [14.8, 39.8, 2], [15.7, 27.7, 2], [16.3, 26.9, 4], [17.1, 24.7, 4], [17.7, 23.2, 2], [21.2, 24.5, 2], [26.7, 33.5, 4], [27.9, 15.5, 4], [29.5, 23.6, 2], [71.4, 63.7, 6], [121.4, 48.9, 2], [306.4, 435.9, 6]], "BEB_cross_section_Å²": {"10 eV": 0.273, "12 eV": 1.03, "15 eV": 3.42, "20 eV": 8.61, "30 eV": 16.1, "50 eV": 22.3, "70 eV": 23.6, "100 eV": 22.9, "200 eV": 18.1, "500 eV": 10.6, "1000 eV": 6.41}, "its_peak": {"eV": 74, "Å²": 23.6}, "BEB_rate_coefficient_for_Maxwellian_electrons_m³_per_s": {"kT = 2 eV": {"value": 6.4e-16, "with_the_methods'_highest_and_lowest_ionisation_energies": [6.4e-16, 7.4e-16]}, "kT = 3 eV": {"value": 4.9e-15, "with_the_methods'_highest_and_lowest_ionisation_energies": [4.9e-15, 5.3e-15]}, "kT = 5 eV": {"value": 3.1e-14, "with_the_methods'_highest_and_lowest_ionisation_energies": [3.1e-14, 3.3e-14]}, "kT = 10 eV": {"value": 1.6e-13, "with_the_methods'_highest_and_lowest_ionisation_energies": [1.6e-13, 1.7e-13]}}, "on_G₀W₀'s_levels": {"G₀W₀_levels_[binding_eV,kinetic_eV,electrons,make-up]": [[8.4, 47.4, 2, "55% Cl 3p, 44% Pt 5d"], [9.0, 41.3, 2, "67% Cl 3p, 30% Pt 5d"], [9.2, 50.4, 2, "71% Pt 5d"], [10.4, 48.4, 2, "64% Pt 5d, 28% Cl 3p"], [10.5, 32.9, 2, "70% Cl 3p, 23% Pt 5d"], [10.8, 23.3, 2, "95% Cl 3p"], [11.0, 25.9, 2, "94% Cl 3p"], [11.7, 39.4, 2, "54% Pt 5d, 44% Cl 3p"], [12.1, 38.7, 2, "39% Pt 5d, 29% Cl 3p"], [12.9, 37.5, 2, "31% Pt 5d, 24% P 3p"], [13.3, 34.6, 2, "42% C 2p, 22% Pt 5d"], [13.4, 30.9, 2, "55% C 2p"], [13.4, 32.7, 2, "60% Cl 3p, 30% Pt 5d"], [14.7, 28.4, 2, "59% C 2p, 38% H 1s"], [15.3, 27.0, 4, "58% C 2p, 34% H 1s"], [16.0, 24.6, 4, "55% C 2p, 26% H 1s"], [16.5, 23.4, 2, "51% C 2p, 26% H 1s"], [19.3, 25.6, 2, "30% C 2p, 24% P 3s"], [23.5, 15.8, 4, "88% Cl 3s"], [23.5, 34.2, 4, "51% C 2s, 33% H 1s"], [25.7, 23.0, 2, "37% C 2s, 27% P 3s"], [63.5, 64.3, 6, "99% Pt 5p", "DFT's"], [109.4, 50.2, 2, "98% Pt 5s", "DFT's"], [280.4, 435.4, 6, "99% C 1s", "DFT's"]], "BEB_cross_section_Å²": {"10 eV": 0.496, "12 eV": 1.99, "15 eV": 5.39, "20 eV": 11.7, "30 eV": 20.2, "50 eV": 26.6, "70 eV": 27.7, "100 eV": 26.5, "200 eV": 20.7, "500 eV": 12.0, "1000 eV": 7.2}, "its_peak": {"eV": 69, "Å²": 27.7}, "BEB_rate_coefficient_for_Maxwellian_electrons_m³_per_s": {"kT = 2 eV": 1e-15, "kT = 3 eV": 7.4e-15, "kT = 5 eV": 4.4e-14, "kT = 10 eV": 2.1e-13}, "agreement": "Its first level, at 8.40 eV, is 1% below ωB97M-V's vertical ionisation energy without its spin–orbit shift. Its peak is 17% above that on Hartree–Fock's levels, and its rate at kT = 3 eV is 51% above theirs."}, "in_ωB97M-V": {"dipole_moment_D": 6.29, "mean_polarisability_Å³": 18.9}, "atoms_in_ωB97X-D3(BJ)_Å": "Pt 0.000 0.000 0.000; Cl -1.315 -0.661 -1.741; Cl 1.363 0.298 1.784; C 0.064 2.508 -2.101; P -0.433 2.052 -0.431; C 0.381 3.228 0.664; C -2.196 2.399 -0.304; H -0.460 1.857 -2.813; H 1.147 2.353 -2.208; H -0.181 3.565 -2.292; H 0.078 3.031 1.701; H 1.469 3.095 0.597; H 0.102 4.251 0.370; H -2.733 1.745 -1.004; H -2.532 2.179 0.719; H -2.389 3.457 -0.539", "run_times": ["ωB97X-D3(BJ) relaxations of a neutral species, with its vibrations, and its single points in four functionals and with spin–orbit coupling, and its ions at that structure, its Hartree–Fock orbitals and its dipole in small fields, in PySCF (16 atoms): 1,523 s on 8 vCPUs (AMD EPYC).", "ωB97X-D3(BJ) single points of a neutral and its cation, with the neutral's Hartree–Fock orbitals and G0W0 levels, in PySCF (16 atoms): 183 s on 8 vCPUs (AMD EPYC)."]}